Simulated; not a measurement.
{"material": "amorphous Ho₀.₉Hf₀.₁O₁.₅₅ on GaN", "family": "amorphous insulators on GaN and silicon carbide", "design": {"channel": "GaN", "host": "Ho", "guest": "Hf", "share": 0.1, "nitrogen": 0}, "what": "one periodic stack of amorphous Ho₀.₉Hf₀.₁O₁.₅₅ and GaN(0001), with two interfaces", "formula": "Ga120Hf4Ho36H18N120O71", "method": "Quenched from the melt with the learned potential PET-MAD, and partly relaxed in r²SCAN (our DFT code) with the channel's inner planes held. The barriers use this stack's line-up, HSE06 edges for the channel, and dielectric-dependent PBE0 edges for the vibrating glass. The channel is two mirrored halves, whose backs are capped with hydrogen and face each other across a gap.", "check_against_measurements": {"summary": "Barriers for holes were compared with 18 photoemission values from three groups, mostly of simple oxides on GaN. A change of insulator within one group's values was 0.63 eV off, against 1.03 eV for predicting no change, but among the metal oxides alone it was hardly better than predicting no change. Barriers for electrons failed the same check (1.6 eV off, no better than no change), and oxynitrides, the interface's own dipole and the other properties are unchecked.", "properties": {"barrier for holes": {"bar": "missed, with an error in a change of 0.63 eV, where 0.5 was allowed and predicting no change gives 1.03", "least_change_taken_as_resolved": "0.65 eV"}}, "failed": {"barrier for electrons": "an error in a change of 1.63 eV, against a bar of 0.50 and 1.60 for predicting no change"}}, "known_limit": "Against 12 measured cases on GaN and SiC, ten of this method's conduction edges were within about 0.8 eV, as often high as low. MgO's was about 3 eV too low, and that of an oxide of Al and Ti 1.5 eV too high. So a change in the barrier for electrons between insulators was no better than predicting none. Where our DFT code holds a lanthanide's 4f shell in the core, it uses pslibrary's PAW files with an added f projector. That projector was set by agreement with VASP, so a repeat in VASP isn't wholly independent.", "caveats": ["The learned potential treated Ho as Y. DFT has Ho with its 4f shell in the core, so the edges leave out any 4f levels.", "By our own rule, a cell is partly crystallised if its cations' strongest Bragg peak is over half a perfect crystal's. Glassy ones have 0.15 to 0.4 of it, and some lie between.", "The hybrid's gaps of these glasses can miss those of real films by about 2 eV either way. Silica's is 9.9 eV against a measured 8.9 (Afanas'ev and Stesmans, 2000), and MgO's barriers on GaN are 2.3 eV for holes and 0.1 for electrons, against a measured 1.2 and 2.8 (Supardan and colleagues, 2019)."], "quench_ps": 13.8, "partly_crystallised": false, "strongest_bragg_peak_of_the_cations": 0.418, "barriers_ev": {"electrons": 0.803, "holes": 1.613}, "r2scan_gap_at_one_k_point_ev": 2.067, "largest_force_left_ev_angstrom": 0.108, "structure_from_learned_potential": {"lattice_angstrom": [[9.567, 5.524, 0.0], [-9.567, 5.524, 0.0], [0.0, 0.0, 45.5]], "sites_fractional": [["Ga", 0.9995, 0.4987, 0.6162], ["Ga", 0.1647, 0.8296, 0.6165], ["Ga", 0.9985, 0.0008, 0.6157], ["Ga", 0.164, 0.3304, 0.6175], ["Ga", 0.3291, 0.6635, 0.6159], ["Ga", 0.3367, 0.1619, 0.6181], ["Ga", 0.4974, 0.4965, 0.6175], ["Ga", 0.6632, 0.83, 0.6155], ["Ga", 0.4996, 0.9976, 0.6146], ["Ga", 0.665, 0.3335, 0.6149], ["Ga", 0.8327, 0.667, 0.6168], ["Ga", 0.8319, 0.169, 0.6159], ["N", 0.1633, 0.6635, 0.6018], ["N", 0.3307, 0.9958, 0.6024], ["N", 0.1697, 0.1659, 0.6034], ["N", 0.3311, 0.4972, 0.6031], ["N", 0.497, 0.8287, 0.6017], ["N", 0.4976, 0.3314, 0.6023], ["N", 0.6646, 0.6632, 0.6028], ["N", 0.8298, 0.9994, 0.6023], ["N", 0.6658, 0.1675, 0.6016], ["N", 0.8341, 0.5008, 0.6025], ["N", 0.9983, 0.8326, 0.6025], ["N", 0.0008, 0.334, 0.6024], ["Ga", 0.1662, 0.6664, 0.5593], ["Ga", 0.3325, 0.9996, 0.5596], ["Ga", 0.1677, 0.1669, 0.5602], ["Ga", 0.3331, 0.4995, 0.56], ["Ga", 0.4995, 0.8324, 0.5591], ["Ga", 0.4992, 0.333, 0.5596], ["Ga", 0.6664, 0.6659, 0.5598], ["Ga", 0.8328, 1.0, 0.5595], ["Ga", 0.667, 0.167, 0.5591], ["Ga", 0.8339, 0.5005, 0.5596], ["Ga", 0.9998, 0.833, 0.5597], ["Ga", 0.0006, 0.3337, 0.5596], ["N", 0.0, 0.5, 0.5455], ["N", 0.1667, 0.8333, 0.5455], ["N", 0.0, 0.0, 0.5455], ["N", 0.1667, 0.3333, 0.5455], ["N", 0.3333, 0.6667, 0.5455], ["N", 0.3333, 0.1667, 0.5455], ["N", 0.5, 0.5, 0.5455], ["N", 0.6667, 0.8333, 0.5455], ["N", 0.5, 0.0, 0.5455], ["N", 0.6667, 0.3333, 0.5455], ["N", 0.8333, 0.6667, 0.5455], ["N", 0.8333, 0.1667, 0.5455], ["Ga", 0.0, 0.5, 0.5025], ["Ga", 0.1667, 0.8333, 0.5025], ["Ga", 0.0, 0.0, 0.5025], ["Ga", 0.1667, 0.3333, 0.5025], ["Ga", 0.3333, 0.6667, 0.5025], ["Ga", 0.3333, 0.1667, 0.5025], ["Ga", 0.5, 0.5, 0.5025], ["Ga", 0.6667, 0.8333, 0.5025], ["Ga", 0.5, 0.0, 0.5025], ["Ga", 0.6667, 0.3333, 0.5025], ["Ga", 0.8333, 0.6667, 0.5025], ["Ga", 0.8333, 0.1667, 0.5025], ["N", 0.1667, 0.6667, 0.4884], ["N", 0.3333, 1.0, 0.4884], ["N", 0.1667, 0.1667, 0.4884], ["N", 0.3333, 0.5, 0.4884], ["N", 0.5, 0.8333, 0.4884], ["N", 0.5, 0.3333, 0.4884], ["N", 0.6667, 0.6667, 0.4884], ["N", 0.8333, 1.0, 0.4884], ["N", 0.6667, 0.1667, 0.4884], ["N", 0.8333, 0.5, 0.4884], ["N", 0.0, 0.8333, 0.4884], ["N", 1.0, 0.3333, 0.4884], ["Ga", 0.1667, 0.6667, 0.4454], ["Ga", 0.3333, 1.0, 0.4454], ["Ga", 0.1667, 0.1667, 0.4454], ["Ga", 0.3333, 0.5, 0.4454], ["Ga", 0.5, 0.8333, 0.4454], ["Ga", 0.5, 0.3333, 0.4454], ["Ga", 0.6667, 0.6667, 0.4454], ["Ga", 0.8333, 1.0, 0.4454], ["Ga", 0.6667, 0.1667, 0.4454], ["Ga", 0.8333, 0.5, 0.4454], ["Ga", 0.0, 0.8333, 0.4454], ["Ga", 1.0, 0.3333, 0.4454], ["N", 0.0, 0.5, 0.4313], ["N", 0.1667, 0.8333, 0.4313], ["N", 0.0, 0.0, 0.4313], ["N", 0.1667, 0.3333, 0.4313], ["N", 0.3333, 0.6667, 0.4313], ["N", 0.3333, 0.1667, 0.4313], ["N", 0.5, 0.5, 0.4313], ["N", 0.6667, 0.8333, 0.4313], ["N", 0.5, 0.0, 0.4313], ["N", 0.6667, 0.3333, 0.4313], ["N", 0.8333, 0.6667, 0.4313], ["N", 0.8333, 0.1667, 0.4313], ["Ga", 0.0, 0.5, 0.3883], ["Ga", 0.1667, 0.8333, 0.3883], ["Ga", 0.0, 0.0, 0.3883], ["Ga", 0.1667, 0.3333, 0.3883], ["Ga", 0.3333, 0.6667, 0.3883], ["Ga", 0.3333, 0.1667, 0.3883], ["Ga", 0.5, 0.5, 0.3883], ["Ga", 0.6667, 0.8333, 0.3883], ["Ga", 0.5, 0.0, 0.3883], ["Ga", 0.6667, 0.3333, 0.3883], ["Ga", 0.8333, 0.6667, 0.3883], ["Ga", 0.8333, 0.1667, 0.3883], ["N", 0.1667, 0.6667, 0.3743], ["N", 0.3333, 1.0, 0.3743], ["N", 0.1667, 0.1667, 0.3743], ["N", 0.3333, 0.5, 0.3743], ["N", 0.5, 0.8333, 0.3743], ["N", 0.5, 0.3333, 0.3743], ["N", 0.6667, 0.6667, 0.3743], ["N", 0.8333, 1.0, 0.3743], ["N", 0.6667, 0.1667, 0.3743], ["N", 0.8333, 0.5, 0.3743], ["N", 0.0, 0.8333, 0.3743], ["N", 1.0, 0.3333, 0.3743], ["H", 0.3333, 1.0, 0.3518], ["H", 0.1667, 0.1667, 0.3518], ["H", 0.3333, 0.5, 0.3518], ["H", 0.5, 0.8333, 0.3518], ["H", 0.6667, 0.6667, 0.3518], ["H", 0.6667, 0.1667, 0.3518], ["H", 0.8333, 0.5, 0.3518], ["H", 0.0, 0.8333, 0.3518], ["H", 1.0, 0.3333, 0.3518], ["Ga", 0.9996, 0.5013, 0.9982], ["Ga", 0.1632, 0.8312, 0.9982], ["Ga", 0.0038, 0.0056, 0.9988], ["Ga", 0.1749, 0.3494, 0.0001], ["Ga", 0.3459, 0.6761, 0.0], ["Ga", 0.331, 0.1615, 0.0003], ["Ga", 0.5004, 0.4996, 0.0012], ["Ga", 0.6758, 0.8466, 0.0001], ["Ga", 0.5081, 0.0053, 0.0008], ["Ga", 0.6655, 0.3324, 0.9992], ["Ga", 0.8292, 0.6623, 0.9979], ["Ga", 0.8461, 0.1761, 0.0006], ["N", 0.1696, 0.6675, 0.0122], ["N", 0.3332, 0.9953, 0.0139], ["N", 0.1694, 0.1742, 0.0131], ["N", 0.3407, 0.5085, 0.0153], ["N", 0.5084, 0.8409, 0.0152], ["N", 0.4994, 0.3311, 0.0141], ["N", 0.669, 0.6717, 0.0129], ["N", 0.8414, 0.0073, 0.0148], ["N", 0.6748, 0.1726, 0.0141], ["N", 0.8332, 0.5004, 0.0133], ["N", 0.9973, 0.8329, 0.0125], ["N", 0.0067, 0.3434, 0.0149], ["Ga", 0.1669, 0.6666, 0.056], ["Ga", 0.333, 0.9987, 0.0568], ["Ga", 0.1668, 0.1678, 0.0564], ["Ga", 0.3341, 0.501, 0.0575], ["Ga", 0.5011, 0.8342, 0.0574], ["Ga", 0.5, 0.3327, 0.0569], ["Ga", 0.6675, 0.6677, 0.0564], ["Ga", 0.8346, 0.0009, 0.0572], ["Ga", 0.668, 0.1677, 0.0569], ["Ga", 0.8336, 0.5001, 0.0564], ["Ga", 0.9996, 0.8332, 0.0561], ["Ga", 0.001, 0.3351, 0.0572], ["N", 0.0, 0.5, 0.0711], ["N", 0.1667, 0.8333, 0.0711], ["N", 0.0, 0.0, 0.0711], ["N", 0.1667, 0.3333, 0.0711], ["N", 0.3333, 0.6667, 0.0711], ["N", 0.3333, 0.1667, 0.0711], ["N", 0.5, 0.5, 0.0711], ["N", 0.6667, 0.8333, 0.0711], ["N", 0.5, 0.0, 0.0711], ["N", 0.6667, 0.3333, 0.0711], ["N", 0.8333, 0.6667, 0.0711], ["N", 0.8333, 0.1667, 0.0711], ["Ga", 0.0, 0.5, 0.1142], ["Ga", 0.1667, 0.8333, 0.1142], ["Ga", 0.0, 0.0, 0.1142], ["Ga", 0.1667, 0.3333, 0.1142], ["Ga", 0.3333, 0.6667, 0.1142], ["Ga", 0.3333, 0.1667, 0.1142], ["Ga", 0.5, 0.5, 0.1142], ["Ga", 0.6667, 0.8333, 0.1142], ["Ga", 0.5, 0.0, 0.1142], ["Ga", 0.6667, 0.3333, 0.1142], ["Ga", 0.8333, 0.6667, 0.1142], ["Ga", 0.8333, 0.1667, 0.1142], ["N", 0.1667, 0.6667, 0.1282], ["N", 0.3333, 1.0, 0.1282], ["N", 0.1667, 0.1667, 0.1282], ["N", 0.3333, 0.5, 0.1282], ["N", 0.5, 0.8333, 0.1282], ["N", 0.5, 0.3333, 0.1282], ["N", 0.6667, 0.6667, 0.1282], ["N", 0.8333, 1.0, 0.1282], ["N", 0.6667, 0.1667, 0.1282], ["N", 0.8333, 0.5, 0.1282], ["N", 0.0, 0.8333, 0.1282], ["N", 1.0, 0.3333, 0.1282], ["Ga", 0.1667, 0.6667, 0.1712], ["Ga", 0.3333, 1.0, 0.1712], ["Ga", 0.1667, 0.1667, 0.1712], ["Ga", 0.3333, 0.5, 0.1712], ["Ga", 0.5, 0.8333, 0.1712], ["Ga", 0.5, 0.3333, 0.1712], ["Ga", 0.6667, 0.6667, 0.1712], ["Ga", 0.8333, 1.0, 0.1712], ["Ga", 0.6667, 0.1667, 0.1712], ["Ga", 0.8333, 0.5, 0.1712], ["Ga", 0.0, 0.8333, 0.1712], ["Ga", 1.0, 0.3333, 0.1712], ["N", 0.0, 0.5, 0.1853], ["N", 0.1667, 0.8333, 0.1853], ["N", 0.0, 0.0, 0.1853], ["N", 0.1667, 0.3333, 0.1853], ["N", 0.3333, 0.6667, 0.1853], ["N", 0.3333, 0.1667, 0.1853], ["N", 0.5, 0.5, 0.1853], ["N", 0.6667, 0.8333, 0.1853], ["N", 0.5, 0.0, 0.1853], ["N", 0.6667, 0.3333, 0.1853], ["N", 0.8333, 0.6667, 0.1853], ["N", 0.8333, 0.1667, 0.1853], ["Ga", 0.0, 0.5, 0.2283], ["Ga", 0.1667, 0.8333, 0.2283], ["Ga", 0.0, 0.0, 0.2283], ["Ga", 0.1667, 0.3333, 0.2283], ["Ga", 0.3333, 0.6667, 0.2283], ["Ga", 0.3333, 0.1667, 0.2283], ["Ga", 0.5, 0.5, 0.2283], ["Ga", 0.6667, 0.8333, 0.2283], ["Ga", 0.5, 0.0, 0.2283], ["Ga", 0.6667, 0.3333, 0.2283], ["Ga", 0.8333, 0.6667, 0.2283], ["Ga", 0.8333, 0.1667, 0.2283], ["N", 0.1667, 0.6667, 0.2424], ["N", 0.3333, 1.0, 0.2424], ["N", 0.1667, 0.1667, 0.2424], ["N", 0.3333, 0.5, 0.2424], ["N", 0.5, 0.8333, 0.2424], ["N", 0.5, 0.3333, 0.2424], ["N", 0.6667, 0.6667, 0.2424], ["N", 0.8333, 1.0, 0.2424], ["N", 0.6667, 0.1667, 0.2424], ["N", 0.8333, 0.5, 0.2424], ["N", 0.0, 0.8333, 0.2424], ["N", 1.0, 0.3333, 0.2424], ["H", 0.3333, 1.0, 0.2648], ["H", 0.1667, 0.1667, 0.2648], ["H", 0.3333, 0.5, 0.2648], ["H", 0.5, 0.8333, 0.2648], ["H", 0.6667, 0.6667, 0.2648], ["H", 0.6667, 0.1667, 0.2648], ["H", 0.8333, 0.5, 0.2648], ["H", 0.0, 0.8333, 0.2648], ["H", 1.0, 0.3333, 0.2648], ["O", 0.7116, 0.5213, 0.7145], ["Ho", 0.4692, 0.8014, 0.8728], ["O", 0.5158, 0.9975, 0.6542], ["Ho", 0.4834, 0.8267, 0.6832], ["O", 0.8805, 0.7699, 0.7699], ["Ho", 0.5519, 0.1586, 0.6842], ["O", 0.9354, 0.1198, 0.8391], ["O", 0.9949, 0.6578, 0.7061], ["O", 0.8878, 0.1935, 0.9612], ["O", 0.2087, 0.9452, 0.838], ["O", 0.2367, 0.286, 0.8385], ["O", 0.8279, 0.8425, 0.707], ["Ho", 0.4665, 0.394, 0.8196], ["O", 0.2724, 0.2843, 0.904], ["O", 0.1451, 0.8048, 0.6564], ["O", 0.6949, 0.8763, 0.9594], ["Ho", 0.8628, 0.9347, 0.87], ["Ho", 0.3204, 0.3086, 0.6805], ["O", 0.9854, 0.5046, 0.9563], ["O", 0.1665, 0.5126, 0.7112], ["O", 0.3815, 0.7015, 0.9601], ["Ho", 0.904, 0.9692, 0.7483], ["O", 0.1562, 0.32, 0.6583], ["O", 0.4677, 0.1665, 0.7278], ["O", 0.875, 0.7863, 0.8363], ["Ho", 0.2979, 0.4496, 0.8754], ["O", 0.736, 0.2252, 0.842], ["O", 0.2881, 0.7317, 0.8437], ["Ho", 0.7153, 0.0623, 0.9344], ["O", 0.5112, 0.5662, 0.8494], ["O", 0.4525, 0.2127, 0.8457], ["O", 0.6521, 0.8188, 0.6567], ["O", 0.994, 0.4977, 0.659], ["Ho", 0.7301, 0.0492, 0.8134], ["Ho", 0.418, 0.9168, 0.7487], ["Ho", 0.8172, 0.0044, 0.6799], ["O", 0.6572, 0.3369, 0.9582], ["O", 0.4953, 0.4921, 0.9606], ["Ho", 0.4081, 0.0658, 0.8103], ["O", 0.8044, 0.3293, 0.7061], ["Hf", 0.8219, 0.4902, 0.6811], ["Ho", 0.3477, 0.9594, 0.9363], ["O", 0.0421, 0.4121, 0.831], ["O", 0.7942, 0.2975, 0.907], ["O", 0.2635, 0.7802, 0.9037], ["O", 0.8438, 0.1829, 0.6559], ["Ho", 0.2594, 0.129, 0.7507], ["O", 0.5744, 0.0628, 0.7828], ["Ho", 0.5655, 0.6832, 0.9382], ["Ho", 0.2504, 0.122, 0.8715], ["Ho", 0.1218, 0.7646, 0.8719], ["O", 0.0793, 0.0861, 0.7837], ["O", 0.0127, 0.0111, 0.9579], ["Ho", 0.5626, 0.3826, 0.7496], ["O", 0.3969, 0.1205, 0.9031], ["O", 0.7638, 0.3942, 0.7658], ["O", 0.1446, 0.8206, 0.9571], ["Hf", 0.0767, 0.2547, 0.8076], ["O", 0.2165, 0.4249, 0.7851], ["O", 0.7332, 0.9093, 0.7795], ["O", 0.0638, 0.9305, 0.89], ["O", 0.4881, 0.4855, 0.6581], ["Ho", 0.8393, 0.4079, 0.8117], ["O", 0.533, 0.0223, 0.9606], ["O", 0.6574, 0.8662, 0.842], ["O", 0.3496, 0.7176, 0.7693], ["O", 0.8262, 0.6568, 0.6581], ["O", 0.1065, 0.0279, 0.7183], ["Ho", 0.6465, 0.6503, 0.6879], ["O", 0.3079, 0.8264, 0.7072], ["Ho", 0.907, 0.6091, 0.7505], ["O", 0.4253, 0.2396, 0.7851], ["O", 0.6317, 0.4181, 0.9017], ["Ho", 0.2031, 0.6082, 0.8049], ["Ho", 0.9288, 0.279, 0.8729], ["O", 0.4103, 0.6303, 0.9034], ["Ho", 0.4531, 0.3112, 0.9349], ["O", 0.4982, 0.6769, 0.7125], ["Hf", 0.8162, 0.4652, 0.9319], ["Ho", 0.5982, 0.2112, 0.8802], ["Ho", 0.7207, 0.5926, 0.8711], ["Ho", 0.0505, 0.8633, 0.8032], ["O", 0.019, 0.6309, 0.7937], ["O", 0.9009, 0.1036, 0.9014], ["O", 0.3257, 0.1334, 0.9605], ["Ho", 0.7544, 0.1909, 0.7458], ["O", 0.9828, 0.9955, 0.6557], ["O", 0.5399, 0.5391, 0.7779], ["O", 0.704, 0.4851, 0.828], ["O", 0.5728, 0.0025, 0.894], ["O", 0.363, 0.1625, 0.6588], ["Ho", 0.0026, 0.3264, 0.6889], ["Hf", 0.1664, 0.6644, 0.6848], ["Ho", 0.9657, 0.826, 0.9337], ["O", 0.8945, 0.2259, 0.7852], ["O", 0.6065, 0.0129, 0.7139], ["Ho", 0.0701, 0.2097, 0.9355], ["O", 0.3581, 0.3508, 0.7278], ["O", 0.9054, 0.1437, 0.7201], ["Ho", 0.1972, 0.5801, 0.9344], ["O", 0.187, 0.3953, 0.9605], ["O", 0.2549, 0.946, 0.7741], ["O", 0.7415, 0.7635, 0.9014], ["O", 0.8142, 0.6375, 0.9562], ["Ho", 0.0263, 0.8691, 0.6851], ["O", 0.1117, 0.4198, 0.8981], ["Ho", 0.3495, 0.543, 0.7456], ["O", 0.9217, 0.6198, 0.897], ["O", 0.6726, 0.3463, 0.6557], ["O", 0.3097, 0.6698, 0.6561], ["Ho", 0.6886, 0.7265, 0.8049]]}, "structure_after_r2scan": {"lattice_angstrom": [[9.567, 5.524, 0.0], [-9.567, 5.524, 0.0], [0.0, 0.0, 45.5]], "sites_fractional": [["Ga", 0.9991, 0.4977, 0.6169], ["Ga", 0.1645, 0.8286, 0.6173], ["Ga", 0.9993, 0.9995, 0.6161], ["Ga", 0.1635, 0.3297, 0.6181], ["Ga", 0.3295, 0.6634, 0.6167], ["Ga", 0.3357, 0.1617, 0.6186], ["Ga", 0.4972, 0.4961, 0.6178], ["Ga", 0.6624, 0.8288, 0.6161], ["Ga", 0.4992, 0.9967, 0.6155], ["Ga", 0.6642, 0.332, 0.6159], ["Ga", 0.8324, 0.6659, 0.6175], ["Ga", 0.8317, 0.1687, 0.6166], ["N", 0.1634, 0.6627, 0.6024], ["N", 0.3306, 0.9956, 0.603], ["N", 0.1693, 0.1656, 0.6037], ["N", 0.3309, 0.4969, 0.6036], ["N", 0.497, 0.8285, 0.6022], ["N", 0.4976, 0.3308, 0.6028], ["N", 0.6647, 0.6629, 0.6033], ["N", 0.8299, 0.9986, 0.603], ["N", 0.6652, 0.1666, 0.6021], ["N", 0.8333, 0.4995, 0.6033], ["N", 0.9982, 0.8312, 0.603], ["N", 0.0006, 0.3333, 0.6028], ["Ga", 0.1663, 0.6663, 0.5597], ["Ga", 0.3326, 0.9997, 0.5599], ["Ga", 0.1678, 0.1671, 0.5603], ["Ga", 0.333, 0.4995, 0.5603], ["Ga", 0.4995, 0.8325, 0.5594], ["Ga", 0.4992, 0.3329, 0.5599], ["Ga", 0.6664, 0.6658, 0.56], ["Ga", 0.8328, 0.9999, 0.5598], ["Ga", 0.6667, 0.1669, 0.5594], ["Ga", 0.8337, 0.5003, 0.5599], ["Ga", 0.9998, 0.8329, 0.5599], ["Ga", 0.0007, 0.3337, 0.5598], ["N", 0.0, 0.5, 0.5455], ["N", 0.1667, 0.8333, 0.5455], ["N", 0.0, 0.0, 0.5455], ["N", 0.1667, 0.3333, 0.5455], ["N", 0.3333, 0.6667, 0.5455], ["N", 0.3333, 0.1667, 0.5455], ["N", 0.5, 0.5, 0.5455], ["N", 0.6667, 0.8333, 0.5455], ["N", 0.5, 0.0, 0.5455], ["N", 0.6667, 0.3333, 0.5455], ["N", 0.8333, 0.6667, 0.5455], ["N", 0.8333, 0.1667, 0.5455], ["Ga", 0.0, 0.5, 0.5025], ["Ga", 0.1667, 0.8333, 0.5025], ["Ga", 0.0, 0.0, 0.5025], ["Ga", 0.1667, 0.3333, 0.5025], ["Ga", 0.3333, 0.6667, 0.5025], ["Ga", 0.3333, 0.1667, 0.5025], ["Ga", 0.5, 0.5, 0.5025], ["Ga", 0.6667, 0.8333, 0.5025], ["Ga", 0.5, 0.0, 0.5025], ["Ga", 0.6667, 0.3333, 0.5025], ["Ga", 0.8333, 0.6667, 0.5025], ["Ga", 0.8333, 0.1667, 0.5025], ["N", 0.1667, 0.6667, 0.4884], ["N", 0.3333, 1.0, 0.4884], ["N", 0.1667, 0.1667, 0.4884], ["N", 0.3333, 0.5, 0.4884], ["N", 0.5, 0.8333, 0.4884], ["N", 0.5, 0.3333, 0.4884], ["N", 0.6667, 0.6667, 0.4884], ["N", 0.8333, 1.0, 0.4884], ["N", 0.6667, 0.1667, 0.4884], ["N", 0.8333, 0.5, 0.4884], ["N", 0.0, 0.8333, 0.4884], ["N", 1.0, 0.3333, 0.4884], ["Ga", 0.1667, 0.6667, 0.4454], ["Ga", 0.3333, 1.0, 0.4454], ["Ga", 0.1667, 0.1667, 0.4454], ["Ga", 0.3333, 0.5, 0.4454], ["Ga", 0.5, 0.8333, 0.4454], ["Ga", 0.5, 0.3333, 0.4454], ["Ga", 0.6667, 0.6667, 0.4454], ["Ga", 0.8333, 1.0, 0.4454], ["Ga", 0.6667, 0.1667, 0.4454], ["Ga", 0.8333, 0.5, 0.4454], ["Ga", 0.0, 0.8333, 0.4454], ["Ga", 1.0, 0.3333, 0.4454], ["N", 0.0, 0.5, 0.4313], ["N", 0.1667, 0.8333, 0.4313], ["N", 0.0, 0.0, 0.4313], ["N", 0.1667, 0.3333, 0.4313], ["N", 0.3333, 0.6667, 0.4313], ["N", 0.3333, 0.1667, 0.4313], ["N", 0.5, 0.5, 0.4313], ["N", 0.6667, 0.8333, 0.4313], ["N", 0.5, 0.0, 0.4313], ["N", 0.6667, 0.3333, 0.4313], ["N", 0.8333, 0.6667, 0.4313], ["N", 0.8333, 0.1667, 0.4313], ["Ga", 0.0, 0.5, 0.3883], ["Ga", 0.1667, 0.8333, 0.3883], ["Ga", 0.0, 0.0, 0.3883], ["Ga", 0.1667, 0.3333, 0.3883], ["Ga", 0.3333, 0.6667, 0.3883], ["Ga", 0.3333, 0.1667, 0.3883], ["Ga", 0.5, 0.5, 0.3883], ["Ga", 0.6667, 0.8333, 0.3883], ["Ga", 0.5, 0.0, 0.3883], ["Ga", 0.6667, 0.3333, 0.3883], ["Ga", 0.8333, 0.6667, 0.3883], ["Ga", 0.8333, 0.1667, 0.3883], ["N", 0.1667, 0.6667, 0.3743], ["N", 0.3333, 1.0, 0.3743], ["N", 0.1667, 0.1667, 0.3743], ["N", 0.3333, 0.5, 0.3743], ["N", 0.5, 0.8333, 0.3743], ["N", 0.5, 0.3333, 0.3743], ["N", 0.6667, 0.6667, 0.3743], ["N", 0.8333, 1.0, 0.3743], ["N", 0.6667, 0.1667, 0.3743], ["N", 0.8333, 0.5, 0.3743], ["N", 0.0, 0.8333, 0.3743], ["N", 1.0, 0.3333, 0.3743], ["H", 0.3333, 1.0, 0.3518], ["H", 0.1667, 0.1667, 0.3518], ["H", 0.3333, 0.5, 0.3518], ["H", 0.5, 0.8333, 0.3518], ["H", 0.6667, 0.6667, 0.3518], ["H", 0.6667, 0.1667, 0.3518], ["H", 0.8333, 0.5, 0.3518], ["H", 0.0, 0.8333, 0.3518], ["H", 1.0, 0.3333, 0.3518], ["Ga", 0.997, 0.5002, 0.9981], ["Ga", 0.165, 0.8327, 0.0008], ["Ga", 0.0026, 0.0041, 0.9983], ["Ga", 0.1725, 0.3468, 0.9997], ["Ga", 0.3424, 0.6744, 0.0003], ["Ga", 0.3314, 0.1611, 0.0001], ["Ga", 0.499, 0.4985, 0.0007], ["Ga", 0.6734, 0.8433, 0.9997], ["Ga", 0.508, 0.0047, 0.0004], ["Ga", 0.664, 0.3327, 0.999], ["Ga", 0.8292, 0.6626, 0.9975], ["Ga", 0.8429, 0.1736, 0.9997], ["N", 0.1671, 0.6651, 0.0129], ["N", 0.3355, 0.997, 0.0145], ["N", 0.1684, 0.1725, 0.0128], ["N", 0.3387, 0.5068, 0.0149], ["N", 0.5067, 0.8393, 0.0149], ["N", 0.4984, 0.3312, 0.014], ["N", 0.6678, 0.6698, 0.0126], ["N", 0.8394, 0.0053, 0.0142], ["N", 0.6737, 0.1724, 0.0137], ["N", 0.8319, 0.5003, 0.0131], ["N", 0.9961, 0.8327, 0.0129], ["N", 0.0039, 0.341, 0.0143], ["Ga", 0.1664, 0.6657, 0.0564], ["Ga", 0.3339, 0.9995, 0.0571], ["Ga", 0.1666, 0.1676, 0.0562], ["Ga", 0.3338, 0.5007, 0.0572], ["Ga", 0.501, 0.8342, 0.0572], ["Ga", 0.4999, 0.3329, 0.0569], ["Ga", 0.6673, 0.6675, 0.0562], ["Ga", 0.8343, 0.0008, 0.0568], ["Ga", 0.668, 0.1678, 0.0566], ["Ga", 0.8334, 0.5002, 0.0563], ["Ga", 0.9985, 0.8331, 0.0563], ["Ga", 0.0005, 0.3346, 0.0568], ["N", 0.0, 0.5, 0.0711], ["N", 0.1667, 0.8333, 0.0711], ["N", 0.0, 0.0, 0.0711], ["N", 0.1667, 0.3333, 0.0711], ["N", 0.3333, 0.6667, 0.0711], ["N", 0.3333, 0.1667, 0.0711], ["N", 0.5, 0.5, 0.0711], ["N", 0.6667, 0.8333, 0.0711], ["N", 0.5, 0.0, 0.0711], ["N", 0.6667, 0.3333, 0.0711], ["N", 0.8333, 0.6667, 0.0711], ["N", 0.8333, 0.1667, 0.0711], ["Ga", 0.0, 0.5, 0.1142], ["Ga", 0.1667, 0.8333, 0.1142], ["Ga", 0.0, 0.0, 0.1142], ["Ga", 0.1667, 0.3333, 0.1142], ["Ga", 0.3333, 0.6667, 0.1142], ["Ga", 0.3333, 0.1667, 0.1142], ["Ga", 0.5, 0.5, 0.1142], ["Ga", 0.6667, 0.8333, 0.1142], ["Ga", 0.5, 0.0, 0.1142], ["Ga", 0.6667, 0.3333, 0.1142], ["Ga", 0.8333, 0.6667, 0.1142], ["Ga", 0.8333, 0.1667, 0.1142], ["N", 0.1667, 0.6667, 0.1282], ["N", 0.3333, 1.0, 0.1282], ["N", 0.1667, 0.1667, 0.1282], ["N", 0.3333, 0.5, 0.1282], ["N", 0.5, 0.8333, 0.1282], ["N", 0.5, 0.3333, 0.1282], ["N", 0.6667, 0.6667, 0.1282], ["N", 0.8333, 1.0, 0.1282], ["N", 0.6667, 0.1667, 0.1282], ["N", 0.8333, 0.5, 0.1282], ["N", 0.0, 0.8333, 0.1282], ["N", 1.0, 0.3333, 0.1282], ["Ga", 0.1667, 0.6667, 0.1712], ["Ga", 0.3333, 1.0, 0.1712], ["Ga", 0.1667, 0.1667, 0.1712], ["Ga", 0.3333, 0.5, 0.1712], ["Ga", 0.5, 0.8333, 0.1712], ["Ga", 0.5, 0.3333, 0.1712], ["Ga", 0.6667, 0.6667, 0.1712], ["Ga", 0.8333, 1.0, 0.1712], ["Ga", 0.6667, 0.1667, 0.1712], ["Ga", 0.8333, 0.5, 0.1712], ["Ga", 0.0, 0.8333, 0.1712], ["Ga", 1.0, 0.3333, 0.1712], ["N", 0.0, 0.5, 0.1853], ["N", 0.1667, 0.8333, 0.1853], ["N", 0.0, 0.0, 0.1853], ["N", 0.1667, 0.3333, 0.1853], ["N", 0.3333, 0.6667, 0.1853], ["N", 0.3333, 0.1667, 0.1853], ["N", 0.5, 0.5, 0.1853], ["N", 0.6667, 0.8333, 0.1853], ["N", 0.5, 0.0, 0.1853], ["N", 0.6667, 0.3333, 0.1853], ["N", 0.8333, 0.6667, 0.1853], ["N", 0.8333, 0.1667, 0.1853], ["Ga", 0.0, 0.5, 0.2283], ["Ga", 0.1667, 0.8333, 0.2283], ["Ga", 0.0, 0.0, 0.2283], ["Ga", 0.1667, 0.3333, 0.2283], ["Ga", 0.3333, 0.6667, 0.2283], ["Ga", 0.3333, 0.1667, 0.2283], ["Ga", 0.5, 0.5, 0.2283], ["Ga", 0.6667, 0.8333, 0.2283], ["Ga", 0.5, 0.0, 0.2283], ["Ga", 0.6667, 0.3333, 0.2283], ["Ga", 0.8333, 0.6667, 0.2283], ["Ga", 0.8333, 0.1667, 0.2283], ["N", 0.1667, 0.6667, 0.2424], ["N", 0.3333, 1.0, 0.2424], ["N", 0.1667, 0.1667, 0.2424], ["N", 0.3333, 0.5, 0.2424], ["N", 0.5, 0.8333, 0.2424], ["N", 0.5, 0.3333, 0.2424], ["N", 0.6667, 0.6667, 0.2424], ["N", 0.8333, 1.0, 0.2424], ["N", 0.6667, 0.1667, 0.2424], ["N", 0.8333, 0.5, 0.2424], ["N", 0.0, 0.8333, 0.2424], ["N", 1.0, 0.3333, 0.2424], ["H", 0.3333, 1.0, 0.2648], ["H", 0.1667, 0.1667, 0.2648], ["H", 0.3333, 0.5, 0.2648], ["H", 0.5, 0.8333, 0.2648], ["H", 0.6667, 0.6667, 0.2648], ["H", 0.6667, 0.1667, 0.2648], ["H", 0.8333, 0.5, 0.2648], ["H", 0.0, 0.8333, 0.2648], ["H", 1.0, 0.3333, 0.2648], ["O", 0.7084, 0.5189, 0.7152], ["Ho", 0.4891, 0.7757, 0.87], ["O", 0.5108, 0.9947, 0.6553], ["Ho", 0.4857, 0.8287, 0.6849], ["O", 0.8788, 0.7639, 0.7697], ["Ho", 0.5385, 0.1542, 0.6846], ["O", 0.9246, 0.1115, 0.8387], ["O", 0.9939, 0.6546, 0.7069], ["O", 0.8764, 0.1817, 0.9599], ["O", 0.2108, 0.9375, 0.8378], ["O", 0.2263, 0.2784, 0.8386], ["O", 0.8258, 0.84, 0.7069], ["Ho", 0.4566, 0.3941, 0.8202], ["O", 0.2632, 0.2783, 0.9033], ["O", 0.1454, 0.8029, 0.6573], ["O", 0.6834, 0.865, 0.9589], ["Ho", 0.8591, 0.9252, 0.8689], ["Ho", 0.3234, 0.3165, 0.6811], ["O", 0.9775, 0.501, 0.956], ["O", 0.1651, 0.5084, 0.7122], ["O", 0.3699, 0.6958, 0.9601], ["Ho", 0.9055, 0.9661, 0.7475], ["O", 0.1561, 0.3199, 0.6591], ["O", 0.4627, 0.1716, 0.728], ["O", 0.879, 0.7831, 0.8353], ["Ho", 0.2738, 0.4402, 0.8749], ["O", 0.7215, 0.2139, 0.8412], ["O", 0.281, 0.6979, 0.8478], ["Ho", 0.7071, 0.0448, 0.9328], ["O", 0.4915, 0.5568, 0.8522], ["O", 0.4453, 0.213, 0.8463], ["O", 0.6515, 0.8186, 0.6576], ["O", 0.9928, 0.4945, 0.6597], ["Ho", 0.725, 0.0422, 0.8119], ["Ho", 0.411, 0.9106, 0.7501], ["Ho", 0.823, 0.0024, 0.6789], ["O", 0.652, 0.3411, 0.9581], ["O", 0.4909, 0.4897, 0.96], ["Ho", 0.4097, 0.0708, 0.8105], ["O", 0.8142, 0.3368, 0.7084], ["Hf", 0.8204, 0.4874, 0.682], ["Ho", 0.3466, 0.9541, 0.9361], ["O", 0.0294, 0.4025, 0.8317], ["O", 0.7798, 0.285, 0.9065], ["O", 0.2147, 0.7659, 0.9085], ["O", 0.8437, 0.1819, 0.6566], ["Ho", 0.258, 0.1295, 0.751], ["O", 0.5698, 0.0592, 0.7827], ["Ho", 0.5438, 0.6759, 0.9374], ["Ho", 0.2438, 0.1167, 0.8712], ["Ho", 0.1092, 0.7551, 0.8714], ["O", 0.0758, 0.0815, 0.7837], ["O", 0.0118, 0.0071, 0.9572], ["Ho", 0.5566, 0.383, 0.7504], ["O", 0.3868, 0.1121, 0.903], ["O", 0.7549, 0.3898, 0.7668], ["O", 0.1523, 0.8292, 0.9604], ["Hf", 0.0683, 0.2473, 0.8075], ["O", 0.2115, 0.4216, 0.7863], ["O", 0.735, 0.9086, 0.7778], ["O", 0.0539, 0.9236, 0.8891], ["O", 0.4901, 0.4874, 0.6587], ["Ho", 0.8277, 0.4015, 0.8122], ["O", 0.533, 0.0183, 0.96], ["O", 0.6614, 0.8543, 0.8377], ["O", 0.3411, 0.7128, 0.7709], ["O", 0.8257, 0.6555, 0.6591], ["O", 0.101, 0.0097, 0.7206], ["Ho", 0.646, 0.6502, 0.6887], ["O", 0.3066, 0.8199, 0.7085], ["Ho", 0.903, 0.6004, 0.7509], ["O", 0.4213, 0.2403, 0.7858], ["O", 0.6219, 0.4094, 0.9011], ["Ho", 0.1956, 0.5988, 0.8066], ["Ho", 0.9122, 0.2642, 0.8727], ["O", 0.3817, 0.6166, 0.9042], ["Ho", 0.4446, 0.3081, 0.9338], ["O", 0.497, 0.6745, 0.7137], ["Hf", 0.8077, 0.4605, 0.9309], ["Ho", 0.5856, 0.1961, 0.8802], ["Ho", 0.7041, 0.5842, 0.8712], ["Ho", 0.0532, 0.8591, 0.8026], ["O", 0.0141, 0.6254, 0.7946], ["O", 0.8901, 0.0917, 0.9003], ["O", 0.3313, 0.132, 0.9605], ["Ho", 0.7494, 0.1864, 0.7457], ["O", 0.9869, 0.9926, 0.6564], ["O", 0.5339, 0.5366, 0.7788], ["O", 0.6928, 0.4822, 0.8281], ["O", 0.5571, 0.9798, 0.8924], ["O", 0.3605, 0.1662, 0.6597], ["Ho", 0.9996, 0.3233, 0.6896], ["Hf", 0.167, 0.661, 0.6852], ["Ho", 0.9894, 0.8255, 0.9348], ["O", 0.8871, 0.221, 0.7849], ["O", 0.5965, 0.0136, 0.7153], ["Ho", 0.0595, 0.2043, 0.9343], ["O", 0.3502, 0.3493, 0.7289], ["O", 0.901, 0.1372, 0.7197], ["Ho", 0.1865, 0.5714, 0.9338], ["O", 0.1782, 0.3867, 0.9601], ["O", 0.2573, 0.9495, 0.7747], ["O", 0.6915, 0.7564, 0.8953], ["O", 0.821, 0.6425, 0.9555], ["Ho", 0.022, 0.8606, 0.6859], ["O", 0.0897, 0.399, 0.8997], ["Ho", 0.3415, 0.5409, 0.7461], ["O", 0.9042, 0.6165, 0.8958], ["O", 0.6701, 0.3402, 0.657], ["O", 0.3139, 0.6705, 0.6572], ["Ho", 0.699, 0.7265, 0.8021]]}, "definitions": "The barrier for holes is the channel's valence edge less the insulator's, and that for electrons is the insulator's conduction edge less the channel's. By our own rule, the glass's valence edge passes over one filled level for every 20 anions, which in oxides usually puts it 0.2 to 0.7 eV under the highest, and with nitrogen can put it further. Its conduction edge passes over up to as many empty levels that are spread over fewer than ten atoms.", "run_times": ["r²SCAN and HSE06 on the channel's crystal in our DFT code (4 atoms): 11 s on 16 vCPUs (Intel Xeon).", "melt, quench and vibrations of the glass with PET-MAD, 6 runs (97 atoms): 1,953 to 2,037 s each on 4 vCPUs (AMD EPYC).", "r²SCAN relaxation of the glass in our DFT code, 6 runs (97 atoms): 180 to 1,011 s each on 16 vCPUs (Intel Xeon).", "levels of the glass in our DFT code, once with HSE06 and twice with dielectric-dependent PBE0, 6 runs (97 atoms): 402 to 570 s each on 16 vCPUs (Intel Xeon).", "melt and quench of the insulator on the channel with PET-MAD, 10 runs (279 atoms): 588 to 1,548 s each on 16 vCPUs (AMD EPYC, Intel Xeon).", "r²SCAN relaxation of the stack in our DFT code, 10 runs (369 atoms): 468 to 1,016 s each on 16 vCPUs (Intel Xeon)."]}